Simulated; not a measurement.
{"formula": "Rb2Tl3GaBr6", "space_group": "C2/m", "property": "orbital make-up of the electronic states", "method": {"name": "r²SCAN+rVV10, with Löwdin's projections of the states", "program": "our DFT code", "known_error": "In our tests on 61 crystals, our DFT code and VASP agreed within 0.05 eV on a centre and 1 point on a share nine times in ten, but another choice of orbitals often changes a share by 10 to 60% of itself, and typically moves a centre by 0.1 eV, or by 0.3 for an early metal's d and 0.7 for a metal's p."}, "notes": ["Our DFT code projects the states on free atoms' orbitals, made orthogonal by Löwdin's method, and our own script averages over energy, so counts and shares are approximate.", "A shell's centre is the mean energy of the middle 80% of its filled states, over all its element's atoms, and its marks are the means around their 10% and 90% points. Its count includes its share of the bonds, so a formally empty shell has one too.", "Energies are from the valence-band top, and states are counted down to −17 eV. A shell may have gaps between its marks, so its centre is a mean and needn't be a level. Weight in a distant band can pull a mark far out, and the centre too.", "The shares of the highest filled and the lowest empty state are means over any states that are degenerate with them. Those within 0.3 eV can differ, since a flatter band nearby can outweigh that state.", "The rest of the states lies in shells that aren't named, such as most elements' outer s, or in no orbital, as between the atoms. Most metals' empty p shells aren't projected on, so their neighbours' counts and shares take in part of that weight.", "These states are calculated without spin–orbit coupling, which would split Br 4p, Rb 4p and Tl 6p.", "The remaining notes are on the crystal's structure and ground state.", "Without spin–orbit coupling, the gap in r²SCAN+rVV10 of a halide of Tl or Pb is typically about 10% too narrow.", "With spin–orbit coupling a gap in r²SCAN+rVV10 is usually too narrow, so it needn't be nearer the real one than the gap without."], "structure": {"cell": {"a": 20.388, "b": 4.684, "c": 9.372, "beta": 103.35}, "sites": [["Rb", "4i", 0.3367, 0, 0.1693], ["Tl", "2a", 0, 0, 0], ["Tl", "4i", 0.3305, 0, 0.6612], ["Ga", "2c", 0, 0, 0.5], ["Br", "4i", 0.1572, 0, 0.5745], ["Br", "4i", 0.1656, 0, 0.0887], ["Br", "4i", 0.4947, 0, 0.736]], "relaxed_in": "r²SCAN+rVV10", "starting_structure": "a calculated one from the Alexandria database"}, "values": {"filled_shells": {"Rb 4p": {"electrons_per_atom": 6.0, "centre_eV": -10.0, "lower_mark_eV": -10.1, "upper_mark_eV": -10.0}, "Tl 6s": {"electrons_per_atom": 2.0, "centre_eV": -3.86, "lower_mark_eV": -4.9, "upper_mark_eV": -0.7}, "Tl 6p": {"electrons_per_atom": 0.8, "centre_eV": null, "lower_mark_eV": null, "upper_mark_eV": -1.7}, "Ga 4s": {"electrons_per_atom": 1.9, "centre_eV": -3.06, "lower_mark_eV": -4.7, "upper_mark_eV": -0.2}, "Ga 4p": {"electrons_per_atom": 0.9, "centre_eV": null, "lower_mark_eV": null, "upper_mark_eV": -1.4}, "Br 4p": {"electrons_per_atom": 5.5, "centre_eV": -1.89, "lower_mark_eV": -3.3, "upper_mark_eV": -0.9}}, "shares_within_0.3_eV_of_the_valence_band_top_percent": {"Br 4p": 60, "Ga 4s": 26, "Tl 6s": 10, "Tl 6p": 2, "the rest": 1}, "shares_within_0.3_eV_of_the_conduction_band_bottom_percent": {"Tl 6p": 47, "Ga 4p": 35, "Br 4p": 4, "the rest": 12}, "shares_of_the_highest_filled_state_percent": {"Br 4p": 61, "Ga 4s": 27, "Tl 6s": 11, "Tl 6p": 1, "the rest": 1}, "shares_of_the_lowest_empty_state_percent": {"Tl 6p": 43, "Ga 4p": 41, "Br 4p": 3, "the rest": 13}}, "ground_state": {"method": "r²SCAN+rVV10", "program": "our DFT code", "energy_above_hull_meV_per_atom": 74, "magnetic_order": "none"}, "notes_on_the_results": {"notes": ["Part of Tl 6p lies far down, among the s bands, which pull its lower mark down to −14.2 eV, and can pull its centre too, which comes out at −4.04 eV, so neither is given as a value.", "Part of Ga 4p lies far down, among the s bands, which pull its lower mark down to −14.2 eV, and can pull its centre too, which comes out at −3.62 eV, so neither is given as a value.", "The highest energy at which Rb 4p holds most of the states is −9.90 eV, and the next band begins 4.85 eV above that."]}, "run_times": {"this_property": ["Our DFT code, r²SCAN+rVV10 single point with density of states (12 atoms, 108 k-points, 864-point k-mesh for the density of states): 56 s on 16 vCPUs (Intel Xeon)."]}}